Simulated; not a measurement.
{"formula": "Na2CuBe2O4", "space_group": "C2/m", "property": "band gap", "method": {"name": "HSE06, without phonons or spin–orbit coupling", "program": "dft", "known_error": "In our tests on nine magnetic oxides of copper, HSE06's gap was always wider than the measured one, by 1.4 eV on average."}, "notes": ["Whether the gap is direct is judged in the zone of the magnetic cell, which is 4 times as large as the crystal's primitive cell and folds its bands.", "Excitations within a partly filled d shell can absorb light far below this gap.", "The remaining notes are on the crystal's structure and ground state.", "r²SCAN binds monovalent Cu in oxides too weakly against divalent Cu and the metal, by about 0.1 eV for each Cu atom in our test against measurement. So it makes Cu₂O unstable against CuO and Cu, though the real one is stable.", "r²SCAN can choose the wrong magnetic order, or give one to a crystal that really has none."], "values": {"band_gap_eV": 3.73, "gap_type": "indirect", "least_direct_gap_eV": 3.84, "sizes_of_the_largest_moments_within_atomic_spheres_μB": {"Cu": 0.71, "O": 0.13}}, "structure": {"cell": {"a": 13.62, "b": 2.83, "c": 5.05, "beta": 94.68}, "sites": [["Na", "4i", 0.1496, 0, 0.5765], ["Cu", "2a", 0, 0, 0], ["Be", "4i", 0.3115, 0, 0.9655], ["O", "4i", 0.2211, 0, 0.1865], ["O", "4i", 0.4184, 0, 0.1233]], "relaxed_in": "r²SCAN", "starting_structure": "a calculated one from the Alexandria database"}, "ground_state": {"method": "r²SCAN", "program": "dft", "energy_above_hull_meV_per_atom": 33, "band_gap_eV": 1.72, "magnetic_order": "antiferromagnetic"}, "run_times": {"this_property": ["HSE06 single point with band energies (36 atoms, 3×3×3 k-mesh, bands at 7 k-points, spin-polarised): 92 s on 16 vCPUs (Intel Xeon)."]}}